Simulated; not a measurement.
{"material": "amorphous Zr₀.₇Sr₀.₃O₁.₂₄N₀.₃₁ on GaN", "family": "amorphous insulators on GaN and silicon carbide", "design": {"channel": "GaN", "host": "Zr", "guest": "Sr", "share": 0.3, "nitrogen": 0.2}, "what": "one cell of amorphous Zr₀.₇Sr₀.₃O₁.₂₄N₀.₃₁", "formula": "Sr12Zr28N12O50", "method": "Quenched from the melt with the learned potential PET-MAD, which also gave the vibrations, and relaxed with its cell in r²SCAN (our DFT code). The gap with vibrations is from one snapshot, so its difference from the gap at rest is noisy. A gap is at Γ. It passes over one filled level for every 20 anions, and up to as many empty ones that are spread over fewer than ten atoms. The optical permittivity is from r²SCAN in VASP.", "check_against_measurements": {"summary": "Barriers for holes were compared with 18 photoemission values from three groups, mostly of simple oxides on GaN. A change of insulator within one group's values was 0.63 eV off, against 1.03 eV for predicting no change, but among the metal oxides alone it was hardly better than predicting no change. Barriers for electrons failed the same check (1.6 eV off, no better than no change), and oxynitrides, the interface's own dipole and the other properties are unchecked.", "properties": {"barrier for holes": {"bar": "missed, with an error in a change of 0.63 eV, where 0.5 was allowed and predicting no change gives 1.03", "least_change_taken_as_resolved": "0.65 eV"}}, "failed": {"barrier for electrons": "an error in a change of 1.63 eV, against a bar of 0.50 and 1.60 for predicting no change"}}, "caveats": ["The hybrid's gaps of these glasses can miss those of real films by about 2 eV either way. Silica's is 9.9 eV against a measured 8.9 (Afanas'ev and Stesmans, 2000), and MgO's barriers on GaN are 2.3 eV for holes and 0.1 for electrons, against a measured 1.2 and 2.8 (Supardan and colleagues, 2019)."], "caution": "Some of these results are doubtful; see the notes after them.", "quench_ps": 13.8, "partly_crystallised": false, "density_g_cm3": 4.957, "optical_permittivity_zz": 4.667, "gap_ev": {"r2scan": 3.331, "hse06": 4.16, "dielectric_dependent_pbe0": 4.625, "dielectric_dependent_pbe0_with_vibrations": 4.494}, "cations": {"Sr": {"anions_around": 6.333, "median_bond_angstrom": 2.565}, "Zr": {"anions_around": 5.929, "median_bond_angstrom": 2.133}}, "largest_force_left_ev_angstrom": 0.05, "structure_from_learned_potential": {"lattice_angstrom": [[11.544, 0.0, 0.0], [0.0, 11.544, 0.0], [0.0, 0.0, 11.544]], "sites_fractional": [["Sr", 0.7386, 0.5993, 0.1518], ["O", 0.9639, 0.9164, 0.8041], ["Zr", 0.788, 0.3921, 0.4279], ["Zr", 0.7163, 0.0549, 0.0434], ["Zr", 0.9977, 0.7826, 0.447], ["O", 0.867, 0.695, 0.5383], ["O", 0.8833, 0.0476, 0.9714], ["Zr", 0.5133, 0.6687, 0.3876], ["O", 0.5672, 0.5648, 0.2549], ["O", 0.4396, 0.5258, 0.4696], ["N", 0.0891, 0.6597, 0.3379], ["Sr", 0.1479, 0.7251, 0.1047], ["O", 0.499, 0.28, 0.2908], ["N", 0.9254, 0.2785, 0.45], ["O", 0.6344, 0.8004, 0.3628], ["Zr", 0.8503, 0.5802, 0.6695], ["Zr", 0.5259, 0.4521, 0.6404], ["Zr", 0.6401, 0.1919, 0.2599], ["Sr", 0.4551, 0.8823, 0.1393], ["Sr", 0.6936, 0.8048, 0.5769], ["O", 0.7169, 0.9778, 0.6917], ["Zr", 0.1062, 0.7826, 0.7727], ["O", 0.2596, 0.8712, 0.6611], ["O", 0.1669, 0.4538, 0.9285], ["Zr", 0.9869, 0.5361, 0.9289], ["O", 0.1899, 0.9363, 0.8618], ["N", 0.6184, 0.9219, 0.996], ["O", 0.4637, 0.6065, 0.7694], ["Zr", 0.9599, 0.2692, 0.6306], ["Sr", 0.1001, 0.0086, 0.608], ["N", 0.2374, 0.6557, 0.7824], ["Zr", 0.175, 0.5247, 0.6533], ["Zr", 0.4385, 0.5528, 0.1338], ["Sr", 0.4809, 0.2535, 0.911], ["O", 0.8786, 0.4321, 0.5983], ["Zr", 0.3239, 0.5379, 0.8839], ["O", 0.0199, 0.1527, 0.787], ["Sr", 0.9365, 0.2377, 0.1399], ["Sr", 0.2559, 0.3129, 0.1421], ["O", 0.6993, 0.1068, 0.8711], ["Zr", 0.7407, 0.9058, 0.2746], ["O", 0.2666, 0.2405, 0.3408], ["N", 0.1239, 0.1706, 0.0269], ["Zr", 0.9927, 0.5308, 0.2611], ["O", 0.9116, 0.0842, 0.581], ["O", 0.1186, 0.9169, 0.4004], ["N", 0.961, 0.5758, 0.0996], ["O", 0.0241, 0.5968, 0.7235], ["Zr", 0.3736, 0.7365, 0.6813], ["Zr", 0.3288, 0.0089, 0.7669], ["O", 0.8122, 0.2297, 0.7168], ["O", 0.0409, 0.7147, 0.9216], ["N", 0.8173, 0.5615, 0.8598], ["O", 0.2749, 0.201, 0.8141], ["O", 0.8135, 0.0743, 0.22], ["Zr", 0.1133, 0.2933, 0.3993], ["O", 0.2552, 0.6569, 0.5518], ["O", 0.0987, 0.362, 0.7095], ["O", 0.3956, 0.4217, 0.0215], ["Zr", 0.5967, 0.937, 0.8273], ["Sr", 0.8438, 0.7987, 0.9485], ["O", 0.7624, 0.3175, 0.2692], ["N", 0.0761, 0.922, 0.1114], ["O", 0.4362, 0.8623, 0.7946], ["O", 0.7878, 0.8053, 0.1533], ["O", 0.6694, 0.5857, 0.6504], ["O", 0.4788, 0.7706, 0.5428], ["O", 0.3154, 0.4354, 0.7253], ["Zr", 0.8503, 0.061, 0.7751], ["O", 0.1229, 0.2068, 0.5548], ["Sr", 0.7588, 0.3261, 0.8896], ["Sr", 0.3334, 0.9093, 0.4442], ["O", 0.8384, 0.5346, 0.3383], ["Zr", 0.3929, 0.3565, 0.4053], ["N", 0.372, 0.7125, 0.3016], ["Zr", 0.0628, 0.013, 0.9639], ["O", 0.0353, 0.1367, 0.3091], ["O", 0.6488, 0.215, 0.0761], ["O", 0.6471, 0.3769, 0.5233], ["Zr", 0.6336, 0.5956, 0.8428], ["O", 0.0508, 0.8047, 0.6048], ["O", 0.5789, 0.5895, 0.0123], ["Zr", 0.2718, 0.2639, 0.6446], ["O", 0.0714, 0.3756, 0.2426], ["O", 0.6037, 0.0153, 0.2158], ["O", 0.8711, 0.9093, 0.3997], ["N", 0.2021, 0.4318, 0.4841], ["Zr", 0.2526, 0.5928, 0.3881], ["O", 0.3377, 0.6519, 0.03], ["N", 0.4283, 0.2996, 0.5686], ["Sr", 0.619, 0.1763, 0.617], ["O", 0.6725, 0.7685, 0.8068], ["O", 0.3251, 0.4764, 0.259], ["Zr", 0.1412, 0.0064, 0.2459], ["O", 0.4865, 0.0802, 0.7883], ["O", 0.7056, 0.1309, 0.4213], ["N", 0.5835, 0.4028, 0.7953], ["Zr", 0.1101, 0.2765, 0.8842], ["O", 0.9585, 0.3543, 0.9429], ["O", 0.3088, 0.9843, 0.2453], ["Zr", 0.8797, 0.1059, 0.4087], ["O", 0.3066, 0.0838, 0.6136]]}, "structure_after_r2scan": {"lattice_angstrom": [[11.798, -0.11, 0.051], [-0.11, 11.516, 0.198], [0.051, 0.198, 11.281]], "sites_fractional": [["Sr", 0.7409, 0.5782, 0.1595], ["O", 0.9663, 0.9127, 0.7892], ["Zr", 0.7856, 0.3787, 0.4284], ["Zr", 0.7155, 0.0551, 0.0389], ["Zr", 0.9994, 0.7865, 0.4386], ["O", 0.8695, 0.7027, 0.539], ["O", 0.8711, 0.0204, 0.96], ["Zr", 0.5118, 0.6719, 0.3909], ["O", 0.5668, 0.5677, 0.2616], ["O", 0.4405, 0.5255, 0.474], ["N", 0.0946, 0.6596, 0.3377], ["Sr", 0.1517, 0.729, 0.1025], ["O", 0.5091, 0.2778, 0.2956], ["N", 0.9352, 0.285, 0.4435], ["O", 0.6345, 0.8029, 0.3637], ["Zr", 0.8498, 0.5779, 0.6657], ["Zr", 0.5264, 0.4525, 0.6403], ["Zr", 0.6487, 0.2002, 0.2528], ["Sr", 0.4599, 0.8852, 0.1492], ["Sr", 0.694, 0.8033, 0.5777], ["O", 0.7094, 0.9797, 0.6845], ["Zr", 0.1074, 0.7799, 0.7698], ["O", 0.2598, 0.8705, 0.6625], ["O", 0.1706, 0.4414, 0.9417], ["Zr", 0.9822, 0.5346, 0.9289], ["O", 0.1838, 0.9336, 0.8634], ["N", 0.6135, 0.9238, 0.0011], ["O", 0.4625, 0.6049, 0.7716], ["Zr", 0.9631, 0.27, 0.6306], ["Sr", 0.1005, 0.0066, 0.6042], ["N", 0.2344, 0.6521, 0.784], ["Zr", 0.1745, 0.5256, 0.6565], ["Zr", 0.4445, 0.5571, 0.1349], ["Sr", 0.4824, 0.2524, 0.9171], ["O", 0.8753, 0.4274, 0.6011], ["Zr", 0.3225, 0.5323, 0.8887], ["O", 0.0145, 0.1506, 0.7954], ["Sr", 0.9383, 0.2571, 0.1448], ["Sr", 0.2529, 0.3221, 0.1361], ["O", 0.6966, 0.1064, 0.8646], ["Zr", 0.7446, 0.9034, 0.2726], ["O", 0.2735, 0.2419, 0.3415], ["N", 0.1144, 0.1592, 0.0397], ["Zr", 0.993, 0.5294, 0.2713], ["O", 0.9164, 0.0833, 0.581], ["O", 0.1102, 0.9251, 0.3899], ["N", 0.9569, 0.5673, 0.1039], ["O", 0.022, 0.5918, 0.7241], ["Zr", 0.3735, 0.7377, 0.6849], ["Zr", 0.3257, 0.0075, 0.77], ["O", 0.8138, 0.2246, 0.7103], ["O", 0.0389, 0.7116, 0.9224], ["N", 0.816, 0.5611, 0.8614], ["O", 0.2689, 0.1986, 0.8217], ["O", 0.8156, 0.0844, 0.2191], ["Zr", 0.121, 0.2912, 0.3992], ["O", 0.2617, 0.6574, 0.548], ["O", 0.0972, 0.3617, 0.7139], ["O", 0.4016, 0.423, 0.0232], ["Zr", 0.5912, 0.9368, 0.828], ["Sr", 0.8441, 0.7928, 0.9509], ["O", 0.7616, 0.3394, 0.2498], ["N", 0.0614, 0.9171, 0.1072], ["O", 0.4324, 0.8617, 0.8001], ["O", 0.7887, 0.7966, 0.1576], ["O", 0.672, 0.5908, 0.6502], ["O", 0.4764, 0.7755, 0.5432], ["O", 0.3101, 0.4345, 0.7306], ["Zr", 0.8459, 0.0542, 0.7655], ["O", 0.1224, 0.2075, 0.5605], ["Sr", 0.7596, 0.3256, 0.8824], ["Sr", 0.313, 0.894, 0.4333], ["O", 0.8426, 0.5317, 0.3531], ["Zr", 0.4, 0.3544, 0.4029], ["N", 0.3761, 0.7138, 0.2976], ["Zr", 0.0509, 0.0086, 0.9546], ["O", 0.0383, 0.1409, 0.3085], ["O", 0.6523, 0.2183, 0.0667], ["O", 0.6459, 0.3822, 0.5283], ["Zr", 0.6326, 0.595, 0.8432], ["O", 0.063, 0.7972, 0.5944], ["O", 0.5835, 0.5903, 0.017], ["Zr", 0.2712, 0.267, 0.6481], ["O", 0.0825, 0.3846, 0.2441], ["O", 0.6117, 0.0212, 0.2214], ["O", 0.8671, 0.9155, 0.4002], ["N", 0.2078, 0.4288, 0.4892], ["Zr", 0.2556, 0.5881, 0.387], ["O", 0.3375, 0.6486, 0.0301], ["N", 0.4296, 0.2999, 0.575], ["Sr", 0.6154, 0.1793, 0.6202], ["O", 0.6672, 0.771, 0.8103], ["O", 0.3326, 0.4738, 0.2611], ["Zr", 0.1362, 0.0185, 0.2215], ["O", 0.482, 0.0807, 0.791], ["O", 0.7238, 0.1726, 0.4229], ["N", 0.584, 0.4047, 0.8004], ["Zr", 0.107, 0.2728, 0.8894], ["O", 0.9572, 0.3513, 0.9421], ["O", 0.2974, 0.9788, 0.226], ["Zr", 0.8858, 0.1089, 0.4046], ["O", 0.3009, 0.088, 0.6168]]}, "notes_on_the_results": {"known_limit": "Against 12 measured cases on GaN and SiC, ten of this method's conduction edges were within about 0.8 eV, as often high as low. MgO's was about 3 eV too low, and that of an oxide of Al and Ti 1.5 eV too high. So a change in the barrier for electrons between insulators was no better than predicting none. "}, "run_times": ["r²SCAN and HSE06 on the channel's crystal in our DFT code (4 atoms): 11 s on 16 vCPUs (Intel Xeon).", "melt, quench and vibrations of the glass with PET-MAD, 6 runs (102 atoms): 1,899 to 3,246 s each on 4 vCPUs (AMD EPYC).", "r²SCAN relaxation of the glass in our DFT code, 6 runs (102 atoms): 180 to 456 s each on 16 vCPUs (AMD EPYC, Intel Xeon).", "levels of the glass in our DFT code, once with HSE06 and twice with dielectric-dependent PBE0, 6 runs (102 atoms): 220 to 467 s each on 16 vCPUs (AMD EPYC, Intel Xeon).", "melt and quench of the insulator on the channel with PET-MAD, 10 runs (278 atoms): 698 to 2,138 s each on 16 vCPUs (AMD EPYC, Intel Xeon).", "r²SCAN relaxation of the stack in our DFT code, 10 runs (368 atoms): 412 to 1,129 s each on 16 vCPUs (AMD EPYC, Intel Xeon)."]}